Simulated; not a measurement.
{"formula": "Sc2V3O8", "space_group": "P-1", "property": "orbital make-up of the electronic states", "method": {"name": "r²SCAN+U (U = 1 eV on V), with Löwdin's projections of the states", "program": "our DFT code", "known_error": "In our tests on eleven compounds of Cr to Ni, VASP's U, which acts on other orbitals than our DFT code's, gave the d states 1 to 9 points more of the valence edge, in one made the lowest empty state another band's, and moved the d states' centre up by up to 0.4 eV and the anion's p down by up to 0.6 in the five where those were compared, while another choice of orbitals often changes a share by 10 to 60% of itself."}, "notes": ["Our DFT code projects the states on free atoms' orbitals, made orthogonal by Löwdin's method, and our own script averages over energy, so counts and shares are approximate.", "A shell's centre is the mean energy of the middle 80% of its filled states, over all its element's atoms, and its marks are the means around their 10% and 90% points. Its count includes its share of the bonds, so a formally empty shell has one too.", "What a shell has below the lowest energy that is counted, as in the 2s bands of N, O and F, is left out, so its count can be short.", "Energies are from the valence-band top, and states are counted down to −12 eV. A shell may have gaps between its marks, so its centre is a mean and needn't be a level. Weight in a distant band can pull a mark far out, and the centre too.", "The U lowers the filled states of the shell that it acts on and raises the empty ones, so these figures depend on its size.", "The shares of the highest filled and the lowest empty state are means over any states that are degenerate with them. Those within 0.3 eV can differ, since a flatter band nearby can outweigh that state.", "The rest of the states lies in shells that aren't named, such as most elements' outer s, or in no orbital, as between the atoms. Most metals' empty p shells aren't projected on, so their neighbours' counts and shares take in part of that weight.", "The d shell of Sc is wide enough to take in part of the neighbours' states, so its weight in the filled states can be too high.", "The remaining notes are on the crystal's structure and ground state.", "In our tests on oxides, the gap in r²SCAN with a U missed measured ones by 0.5 eV on average, and was about as often too wide as too narrow.", "r²SCAN+U can choose the wrong magnetic order, or give one to a crystal that really has none.", "With a U, an order of the d orbitals can distort a crystal far more than it really does."], "caution": "The crystal's structure or ground state is in some doubt; see the notes after the results.", "values": {"filled_shells": {"Sc 3d": {"electrons_per_atom": 1.1, "centre_eV": -4.63, "lower_mark_eV": -6.0, "upper_mark_eV": -2.4}, "V 3d": {"electrons_per_atom": 3.1, "centre_eV": -2.92, "lower_mark_eV": -5.9, "upper_mark_eV": -0.2}, "O 2p": {"electrons_per_atom": 5.0, "centre_eV": -4.26, "lower_mark_eV": -5.9, "upper_mark_eV": -2.6}}, "shares_within_0.3_eV_of_the_valence_band_top_percent": {"V 3d": 75, "O 2p": 21, "Sc 3d": 2, "the rest": 2}, "shares_within_0.3_eV_of_the_conduction_band_bottom_percent": {"V 3d": 79, "O 2p": 17, "Sc 3d": 3, "the rest": 1}, "shares_of_the_highest_filled_state_percent": {"V 3d": 73, "O 2p": 23, "Sc 3d": 2, "the rest": 2}, "shares_of_the_lowest_empty_state_percent": {"V 3d": 79, "O 2p": 15, "Sc 3d": 4, "the rest": 1}}, "structure": {"cell": {"a": 4.981, "b": 5.753, "c": 6.01, "alpha": 118.35, "beta": 107.87, "gamma": 90.23}, "sites": [["Sc", "2i", 0.1648, 0.7305, 0.4632], ["V", "1a", 0, 0, 0], ["V", "2i", 0.4979, 0.7361, 0.0088], ["O", "2i", 0.0917, 0.1135, 0.7626], ["O", "2i", 0.0919, 0.6477, 0.7621], ["O", "2i", 0.4139, 0.6191, 0.2195], ["O", "2i", 0.4313, 0.1157, 0.2154]], "relaxed_in": "r²SCAN+U (U = 1 eV on V)", "starting_structure": "a calculated one from the Alexandria database"}, "ground_state": {"method": "r²SCAN+U", "program": "our DFT code", "energy_above_hull_meV_per_atom": 9, "magnetic_order": "antiferromagnetic", "kind_of_order_is_decided_in_this_method": false}, "notes_on_the_results": {"notes": ["The remaining notes are on the crystal's structure and ground state.", "The crystal's relaxation began in space group C2/m with 13 atoms in the primitive cell, and didn't keep that symmetry.", "The magnetic order is undecided, since an order in a larger cell might lie lower by a rougher run, and the search that included it couldn't be completed.", "Against the structure on which the magnetic orders were first compared, the lowest one's relaxation shifts atoms by up to 0.06 Å.", "The electrons with a U may settle in several states, and this is the lowest that a search found in this cell."]}, "run_times": {"this_property": ["Our DFT code, r²SCAN+U single point with density of states (26 atoms, 80 k-points, 720-point k-mesh for the density of states, spin-polarised): 3.5 min on 16 vCPUs (AMD EPYC)."]}}